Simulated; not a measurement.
{"step": "Ni(CH2CHCH2)(Cp)* → Ni(cyclo[CCHCHCHCH])(CH2CHCH2)* + H*", "covered_by": "Cl*, 9 in the cell, or 7.8 a nm²", "abbreviations": {"Cp": "cyclopentadienyl, C5H5"}, "face": "NiSi₂(111)", "about": "Part of a network of reactions for the thermal atomic layer deposition of NiSi2 on itself. The slab was cut from the crystal at rev-vdW-DF2's lattice (a = 5.437 Å), and is 10.9 Å thick, with its lowest 50% of atoms held and Si outermost. In rev-vdW-DF2 it had the lowest surface energy of 18 endings of 9 low-index faces that aren't polar, each in its smallest cell, at chemical potentials midway between those of the film's equilibria with its two neighbouring solids. In rev-vdW-DF2's tests of this slab with Cl, CO and an adatom, a finer k-mesh than the energies' moved an energy of adsorption by up to 0.02 eV (2.5%), a wider cell (where the site was the same) by 0.009 eV (1.1%), and more held layers by 0.01 eV (1.2%), where the percentages are of those energies' mean size.", "method": "Plane-wave PAW DFT in our DFT code. rev-vdW-DF2 made the structures and vibrations, from starts that learned potentials proposed, and r²SCAN+rVV10, optB88-vdW and RPBE are single points on those structures. optB88-vdW is close kin to rev-vdW-DF2, so their agreement shows little. RPBE has no dispersion, so it binds large fragments too weakly, to the slab and to each other. A star marks what is adsorbed. Energies are electronic, with no zero-point energy unless they say so. PET-MAD ran with D3 dispersion. The slab is Ni36Si72, with its lowest 54 atoms held, in a cell of 1.15 nm² by 30 Å, with a dipole correction. Its k-mesh is 2×2 shifted for structures and 3×3 shifted for energies, which are extrapolated from a Gaussian smearing of 0.2 eV. Each energy had a search for lower electronic states. rev-vdW-DF2's also tested for a magnet, and the other methods have spin only where it found one. In a bond or a structure the slab's atoms are marked (s) and the layer's (l), and z is from the slab's highest atom under the layer alone. Atoms count as bonded within 1.22 times the sum of their covalent radii plus 0.1 Å, and hollows of different stacking aren't told apart. Wavenumbers are with the slab held still, so by the reduced mass the stretch of a bond to one of its atoms is too low, by up to about half where that atom is much the lighter. The layer is held still too, so the stretch of a heavy atom's bond to one of its light atoms can be several times too low. The layer's copies are spectators, and whatever the equation names is added to them. Every structure has that same count, which stay whole on the slab but are arranged anew, and its energy is taken against the layer alone, as its own search arranged it, which needn't be the lowest way. What is added can squeeze the spectators into the rest of a small cell, which can cost more than on a wide face at this coverage. Only a metal atom that is added, bare or in a complex, may bond to spectators, and not if one of its ligands is their like. Any other bond to one counts as another species, and so as another step. Whether such a layer would form, or last at a process's temperature, isn't tested here. Each reactant and product is at its lowest found, in a cell of its own with the whole layer. But Ni(CH2CHCH2)(Cp)* was sought by landing the free molecule, so a lower form may lie behind a barrier. A path may pass through such a form, and the values still count from the given one.", "the_layer_alone_in_rev-vdW-DF2": {"copies_by_their_bonds": {"Cl to 1 Si": 9}}, "search": "The learned potential PET-MAD began 18 scans and 40 guesses with the bonds half made, tried tops in 128 further arrangements of the spectators, and refined the lowest. DFT tried 3 of its lowest paths, and a lower one may exist. Moves between sites, of the spectators too, are taken to be faster than the step.", "known_errors": ["Against 15 barriers of small molecules on Ru, Rh, Ir and NiAl, derived from measurements (three are those of functionals that match molecular beams, one of them RPBE), the mean absolute error was 0.41 eV (46% of the mean size) in rev-vdW-DF2, 0.50 (55%) in r²SCAN+rVV10, 0.35 (39%) in optB88-vdW and 0.16 (18%) in RPBE. On average rev-vdW-DF2 put the 7 from the gas 0.56 eV (77%) too low, the 5 splittings on the surface 0.29 eV (31%) too low and the 3 recombinations 0.28 eV (22%) too high. In rev-vdW-DF2, 29 differences between them of over 0.2 eV (0.87 on average) were 58% off, and 86% had the right sign. So rev-vdW-DF2 missed our pass mark (0.2 eV and 25%, with differences under 50% off and 85% right in sign). RPBE met it. Trends between faces are barely tested. No measured case had a halogen, a precursor or a large ligand, or was on Mo or a silicide.", "In all 26 whole reactions that were checked against tabulated enthalpies (of metal halides, carbonyls and RuO₄), all four methods put the way from the gaseous precursor to the film too far uphill, by a mean 1.6 to 1.9 eV a molecule (47% to 57% of the mean size). Their spread doesn't show this error, and how it's shared among the steps is unknown.", "That check is of clean faces. Among spectators only two values were checked, water's binding among O on Ru and CO's barrier to burning among O on Rh (with 0.44 of a layer, against the measured 0.5), and the mean absolute error was 0.18 eV (20% of the mean size) in rev-vdW-DF2, 0.33 (37%) in r²SCAN+rVV10, 0.18 (21%) in optB88-vdW and 0.27 (30%) in RPBE. These are too few for a pass.", "A lower arrangement may exist. A fragment that is no step's reactant has seldom had such a start.", "Of 161 random states and tops on covered faces, a search twice as long from another seed found one lower by over 0.1 eV for 29 (18%), by 1.12 eV at most, and only a higher one for 25. It found one for 1 of the 2 that had none.", "In 14 random cases with no spin in the narrower cells, VASP's r²SCAN+rVV10 gave the saddles' heights over their two ends within 0.008 eV of this program's on average (1.0% of their mean size), and 0.04 eV at worst."], "outcome": "The top is a saddle that was converged on DFT's forces, with a negative curvature along its mode. DFT relaxations from its two sides gave the structures before and after it. Those could stop at 0.05 eV/Å, so either may be a shelf and no true minimum.", "top_above_the_reactants_eV": {"covered": {"rev-vdW-DF2": 2.18, "r²SCAN+rVV10": 2.3, "optB88-vdW": 2.27, "RPBE": 3.59, "range": "1.41 eV, 55% of their mean size (0.12 eV without RPBE)"}}, "top_above_the_free_molecule_eV": {"covered": {"rev-vdW-DF2": 1.52, "r²SCAN+rVV10": 1.57, "optB88-vdW": 1.42, "RPBE": 3.57, "range": "2.15 eV, 106% of their mean size (0.15 eV without RPBE)", "signs": "agree"}, "clean": {"rev-vdW-DF2": -0.73, "r²SCAN+rVV10": -0.84, "optB88-vdW": -0.82, "RPBE": 0.73}}, "rates": {"about": "By transition-state theory, at kT/h over the highest in free energy of the top and the two sides, with no tunnelling, diffusion or count of equivalent paths. Where two fragments meet, a constant is per site, and is to be multiplied by both coverages. The adsorbate's atoms vibrate harmonically on a rigid slab, with imaginary modes and those under 50 cm⁻¹ raised to that, which understates the entropy of what is loosely bound. They leave out the layer's own vibrations and the entropy of its arrangements. The products apart have no energy here, so no rise to them is counted.", "°C": [200, 300, 400], "forward": {"rev-vdW-DF2_zero_point_change_to_the_top_eV": -0.16, "rev-vdW-DF2_prefactor_over_the_top_at_300_°C_per_s": "1.5e+11", "log10_rate_constant_per_s": {"rev-vdW-DF2": [-10.4, -6.6, -3.9], "r²SCAN+rVV10": [-11.6, -7.6, -4.8], "optB88-vdW": [-11.3, -7.3, -4.5], "RPBE": [-25.4, -19.0, -14.5], "range": [15.0, 12.4, 10.6], "range_without_RPBE": [1.2, 1.0, 0.9]}}, "from_the_gas": {"about": "Of an ideal gas that is trapped at every collision, and then either leaves or takes this step, on 15 sites a nm². It assumes a free way to where the path begins, which may be a ready hole in the layer, so the real chance may be orders of magnitude lower.", "collisions_per_site_and_s_at_10_Pa": [6300.0, 5700.0, 5300.0], "log10_chance_per_collision_if_the_way_in_is_free": {"rev-vdW-DF2": [-21.0, -18.2, -16.2], "r²SCAN+rVV10": [-21.5, -18.6, -16.6], "optB88-vdW": [-20.0, -17.4, -15.5], "RPBE": [-42.9, -36.3, -31.6], "range": [22.9, 18.9, 16.1], "range_without_RPBE": [1.5, 1.2, 1.1]}}}, "in_rev-vdW-DF2": {"apart": {"Ni(CH2CHCH2)(Cp)*": "it lies clear of the slab", "H*": "H to 1 Ni and 1 Si"}, "along_the_path": {"before": {"eV_against_the_top_on_the_structures_mesh": -0.2, "parting_C18–H19_Å": 1.14, "bonded": "C to 1 Si"}, "top": {"eV_against_the_top_on_the_structures_mesh": 0.0, "parting_C18–H19_Å": 1.45, "bonded": "C to 1 Si; H to 1 Ni"}, "after": {"eV_against_the_top_on_the_structures_mesh": -0.4, "parting_C18–H19_Å": 2.3, "bonded": "C to 1 Si; H to 1 Ni and 1 Si"}}, "at_the_top": {"bonds_to_the_slab_Å": {"C18–Si(s)": [1.92], "H19–Ni(s)": [1.8]}, "own_bonds_Å": {"Ni1–C2": 2.0, "Ni1–C5": 1.97, "C2–C5": 1.42, "Ni1–C7": 2.01, "C5–C7": 1.41, "Ni1–C10": 2.12, "Ni1–C12": 2.04, "C10–C12": 1.42, "Ni1–C14": 2.02, "C12–C14": 1.43, "Ni1–C16": 2.12, "C14–C16": 1.42, "C10–C18": 1.47, "C16–C18": 1.45}, "bader_charge_e": -0.21, "bader_charges_e": {"Ni1": 0.59, "C2": -0.13, "C5": -0.07, "C7": -0.13, "C10": -0.1, "C12": -0.08, "C14": -0.09, "C16": -0.1, "C18": -0.72}, "work_function_eV": {"the_layer_alone": 5.79, "with_it": 4.41}, "wavenumbers_cm-1": "921i 54 66 87 99 125 137 152 203 233 291 337 353 382 401 451 516 561 570 711 745 787 806 818 843 852 886 896 901 906 916 960 994 1007 1012 1029 1050 1114 1154 1202 1211 1262 1337 1377 1387 1392 1455 1479 3017 3020 3078 3113 3116 3126 3139 3187 3199", "to_the_nearest_spectators_Å": ["H17–Cl(l) 2.24", "H11–Cl(l) 2.35", "H6–Cl(l) 2.57"]}}, "notes": ["Ni(CH2CHCH2)(Cp)* is bound differently on the clean face (Ni to 1 Si; C to 1 Si), so the two faces' values are of unlike states."], "doubts": ["The barrier to getting through the layer from the gas has no estimate here, and may be what limits this step."], "notes_on_the_results": {"doubts": ["The top, with the layer, moves an atom of the slab by about 1.11 Å, so it doesn't simply lie on the face as that was cut."]}, "run_times": ["a search for a fragment's layers with the learned potential PET-MAD (126 atoms): 3,204 s on 16 vCPUs (AMD EPYC).", "anneals by molecular dynamics, and relaxations with a learned potential, and not DFT (117 atoms): 28 s on one shared H100.", "relaxations with a learned potential, and not DFT (117 atoms): 1 s on one shared H100.", "rev-vdW-DF2 relaxation of a slab in our DFT code, 2 runs (117 atoms): 72 to 87 s each on 16 vCPUs (AMD EPYC).", "rev-vdW-DF2 single point on a slab in our DFT code, with a search for lower electronic states, 4 runs (117 to 136 atoms): 42 to 847 s each on 16 vCPUs (AMD EPYC, Intel Xeon).", "a search for a fragment's poses with the learned potential PET-MAD (127 atoms): 819 s on 16 vCPUs (AMD EPYC).", "a search for a step's saddles with the learned potential PET-MAD, 2 runs (127 to 136 atoms): 4,008 to 6,117 s each on 16 vCPUs (AMD EPYC, Intel Xeon).", "a search for a fragment's poses among spectators with the learned potential PET-MAD (136 atoms): 1,601 s on 16 vCPUs (AMD EPYC).", "rev-vdW-DF2 search for a saddle and its ends in our DFT code, with the learned potential PET-MAD choosing the steps (136 atoms): 1,120 s on 16 vCPUs (AMD EPYC).", "r²SCAN+rVV10 single point on a slab in our DFT code, with a search for lower electronic states, 2 runs (117 to 136 atoms): 245 to 343 s each on 16 vCPUs (AMD EPYC, Intel Xeon).", "optB88-vdW single point on a slab in our DFT code, with a search for lower electronic states, 2 runs (117 to 136 atoms): 76 to 77 s each on 16 vCPUs (AMD EPYC).", "RPBE single point on a slab in our DFT code, with a search for lower electronic states, 2 runs (117 to 136 atoms): 54 to 103 s each on 16 vCPUs (AMD EPYC, Intel Xeon).", "rev-vdW-DF2 force constants of an adsorbate by finite differences in our DFT code, 4 runs (136 atoms): 384 to 1,750 s each on 16 vCPUs (AMD EPYC, Intel Xeon)."]}